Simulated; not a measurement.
{"formula": "TlCu2SnCl8", "space_group": "P-1", "property": "magnetic ordering temperature, exchange couplings and magnons", "method": {"name": "r²SCAN+U+rVV10 (U = 3 eV on Cu) fit to collinear orders' energies, with a classical Monte Carlo", "program": "The DFT code and UppASD 6.0.2", "known_error": "Our tests had too few crystals with such spins to give its error."}, "notes": ["These values belong to the calculated collinear order, which may well not be the real one, and another order would have others.", "The couplings are from the energies of collinear orders, with the relaxed crystal held. 16 runs were made, in cells of up to 24 atoms. The k-meshes have 36 to 72 points.", "Without a U, this fit gave KCuF₃ five times its measured temperature, so with spins on Cu its temperatures may be far too high.", "The Curie–Weiss temperature is much rougher than an ordering temperature, and can have the wrong sign where couplings compete.", "A coupling's neighbours are the number of such pairs that an atom of its first site has, on average.", "With the same couplings, quantum spins S would have mean-field and Curie–Weiss temperatures (S + 1)/S times as large as these classical ones.", "With a U the couplings and magnons may still be too strong. Classical spins order too low, which can hide that in the temperature.", "The values leave out spin–orbit coupling.", "The remaining notes are on the crystal's structure and ground state.", "In our tests on five chlorides and bromides, the gap in r²SCAN with a U was up to 1.5 eV too narrow.", "r²SCAN+U+rVV10 can choose the wrong magnetic order, or give one to a crystal that really has none.", "Where Cu is beyond divalent, the gap and the moments can be false: r²SCAN with a U gave both to LaCuO₃, whose films are paramagnetic metals (Wang et al., arXiv:2504.07369, 2025)."], "caution": "Some of these results are doubtful; see the notes after them.", "structure": {"cell": {"a": 6.068, "b": 6.444, "c": 8.266, "alpha": 73.58, "beta": 80.11, "gamma": 84.67}, "sites": [["Tl", "1a", 0, 0, 0], ["Cu", "2i", 0.4778, 0.5235, 0.8164], ["Sn", "1g", 0, 0.5, 0.5], ["Cl", "2i", 0.0855, 0.5228, 0.7805], ["Cl", "2i", 0.1659, 0.8388, 0.3595], ["Cl", "2i", 0.3619, 0.2998, 0.4499], ["Cl", "2i", 0.5123, 0.7685, 0.9635]], "relaxed_in": "r²SCAN+U+rVV10 (U = 3 eV on Cu)", "starting_structure": "a calculated one from the Alexandria database"}, "values": {"neel_temperature_K": null, "mean_field_temperature_K": 277, "curie_weiss_temperature_K": 210, "model_keeps_the_order": null, "magnon_bandwidth_meV": null, "mean_spins_with_what_they_induce_μB": {"Cu": 0.5}, "chief_couplings": [{"pair": "Cu–Cu", "distance_Å": 3.02, "neighbours": 1, "spins": "parallel", "J_meV": 62.4}, {"pair": "Cu–Cu", "distance_Å": 5.28, "neighbours": 1, "spins": "parallel", "J_meV": 0.49}, {"pair": "Cu–Cu", "distance_Å": 6.44, "neighbours": 2, "spins": "opposed", "J_meV": -3.3}, {"pair": "Cu–Cu", "distance_Å": 6.57, "neighbours": 1, "spins": "opposed", "J_meV": -2.6}, {"pair": "Cu–Cu", "distance_Å": 6.84, "neighbours": 1, "spins": "opposed", "J_meV": 0.5}]}, "ground_state": {"method": "r²SCAN+U+rVV10", "program": "dft", "energy_above_hull_meV_per_atom": 47, "magnetic_order": "antiferromagnetic"}, "notes_on_the_results": {"notes": ["They are fitted to E = −Σ J e·e over pairs of unit vectors, so a positive J favours parallel spins. There are 7 couplings, out to 6.8 Å, which take in those of longer bonds. Of the couplings, 2 are too small to tell from none, and taken as none. The fit misses the energies by 0.36 meV per spin, where those energies span 70 meV per spin.", "All of one atom's couplings add up to: Cu +71.4 meV. In such a sum each counts as positive where it favours this order. In the model, parallel spins lie 8.6 meV per spin above this order, with the structure held.", "Cooled in UppASD, the model ends in a spiral or canted state, 0.05 meV per spin below this order. That gain is 0.1% of the cooled state's energy. In that state the Cu–Cu pairs at 5.28 Å that are parallel in this order have a mean cosine of −0.95, and the Cu–Cu pairs at 6.84 Å that are opposed in this order have a mean cosine of +0.95. The gain is under twice what the fit misses its own energies by, so it doesn't show which state is really lower.", "In a classical Monte Carlo (UppASD) the cooled state orders at 7.6 K, against 277 K in mean field. Since that state isn't the collinear order that was calculated, only the mean-field figure, which is nearly the same for both, is given as a value. Its couplings of over a twentieth of the strongest join the spins only into chains. The Monte Carlo's figure then rests on what little holds the order together, and on the shape of the sample that was simulated, so it isn't given as a value. Whether and where the real crystal orders would also depend on quantum fluctuations and on the anisotropy, which is left out."]}, "run_times": {"this_property": ["r²SCAN+U+rVV10 single point, 16 runs (spin-polarised): from 9 s to 51 s (both of those: 24 atoms, 36 k-points) on 16 vCPUs, summing to 8.1 min.", "UppASD, classical Heisenberg Monte Carlo temperature scan with the model's ground state and spin waves (4 spins and 12 couplings per cell, supercells of some thousands of spins): 35 s on 16 vCPUs (Intel Xeon).", "Together these used 2.3 vCPU-hours."]}}